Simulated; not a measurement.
{"fragment": "CH2CCHC(CH2)OH", "formula": "C5H6O", "face": "NiSi(010)", "about": "Part of a network of reactions for the thermal atomic layer deposition of NiSi on itself. The slab was cut from the crystal at rev-vdW-DF2's lattice (a = 5.156, b = 3.364, c = 5.600 Å), and is 6.7 Å thick, with its lowest 40% of atoms held and Ni and Si outermost. In rev-vdW-DF2 its surface energy is 16% above that of the lowest face that was tried, (111), at chemical potentials midway between those of the film's equilibria with its two neighbouring solids. In rev-vdW-DF2's tests of this slab with Cl, CO and an adatom, a finer k-mesh than the energies' moved an energy of adsorption by up to 0.01 eV (0.9%), a wider cell (where the site was the same) by 0.05 eV (3.9%), and more held layers by 0.03 eV (2.3%), where the percentages are of those energies' mean size. Large adsorbates in the wide cell also shift the top atoms sideways, by up to 0.5 Å, which those tests don't cover. ", "method": "Plane-wave PAW DFT. rev-vdW-DF2 made the structures and vibrations, from starts that learned potentials proposed, and r²SCAN+rVV10, optB88-vdW and RPBE are single points on those structures. optB88-vdW is close kin to rev-vdW-DF2, so their agreement shows little, and RPBE has no dispersion, so it binds large fragments too weakly. A star marks what is adsorbed. Each fragment is alone in its cell on a clean face, where a film that grows is crowded and rough. Energies are electronic, with no zero-point energy unless they say so. The slab is Ni40Si40, with its lowest 32 atoms held, in a cell of 1.16 nm² by 22.5 Å, with a dipole correction. Its k-mesh is 2×2 shifted for structures and 3×3 shifted for energies, which are extrapolated from a Gaussian smearing of 0.2 eV. Each energy had a search for lower electronic states. rev-vdW-DF2's also tested for a magnet, and the other methods have spin only where it found one. Free molecules and solids were relaxed in rev-vdW-DF2 too, in cells and meshes of their own, and each method has one cutoff for them and the slab. Atoms count as bonded within 1.22 times the sum of their covalent radii plus 0.1 Å, and hollows of different stacking aren't told apart. Wavenumbers are with the slab held still, so by the reduced mass the stretch of a bond to one of its atoms is too low, by up to about half where that atom is much the lighter.", "search": "The learned potential PET-MAD relaxed 112 starts, which were made by docking it at random sites. It then tried 96 changes to the lowest. Another learned potential relaxed 144 more starts. DFT relaxed 5 of the proposed structures.", "known_errors": ["Against 9 binding energies of H, O and small molecules on Ru, Rh and Ir, derived from measurements, the mean absolute error was 0.33 eV (29% of the mean size) in rev-vdW-DF2, 0.49 (43%) in r²SCAN+rVV10, 0.33 (29%) in optB88-vdW and 0.29 (25%) in RPBE. In rev-vdW-DF2, all of them were too strong. RPBE's error is mostly that of NH₃ and two alkanes, which it binds too weakly or not at all. In rev-vdW-DF2, 7 differences between them of over 0.2 eV (0.61 on average) were 25% off, and 100% had the right sign. So rev-vdW-DF2 missed our pass mark (0.2 eV and 25%, with differences under 50% off and 85% right in sign). Trends between faces are barely tested. No measured case had a halogen, a precursor or a large ligand, or was on Mo or a compound.", "A random 75 early fragments were searched again, about three times as hard and from another seed. In rev-vdW-DF2 that found a state over 0.1 eV lower (3% of a mean formation energy) in 6 of them, by at most 0.8 eV. The larger ones among them had had about 50 to 65 starts on PET-MAD, where later ones have 112."], "first_starts_that_became_something_else_on_PET-MAD": {"cyclo[C(OH)CH2CH2CCH]*": 2, "CH2CHCHC(CH2)O*": 1, "cyclo[C(CH2)CH2C(OH)CH]*": 1}, "adsorption_energy_eV": {"reaction": "CH2CCHC(CH2)OH(g) → CH2CCHC(CH2)OH*", "rev-vdW-DF2": -3.44, "r²SCAN+rVV10": -3.99, "optB88-vdW": -3.39, "RPBE": -2.07, "range": "1.92 eV, 60% of their mean size (0.60 eV without RPBE)", "signs": "agree"}, "formation_energy_eV": {"reaction": "5 CH4(g) + H2O(g) → CH2CCHC(CH2)OH* + 8 H2(g)", "rev-vdW-DF2": 4.32, "r²SCAN+rVV10": 4.63, "optB88-vdW": 4.27, "RPBE": 6.24, "range": "1.97 eV, 40% of their mean size (0.36 eV without RPBE)", "signs": "agree"}, "desorption": {"about": "Whole, by detailed balance with an ideal gas, assuming that every collision sticks with no barrier, on 15 sites a nm². It may react sooner. The adsorbate's atoms vibrate harmonically on a rigid slab, with imaginary modes and those under 50 cm⁻¹ raised to that, which understates the entropy of what is loosely bound.", "°C": [200, 300, 400], "rev-vdW-DF2_zero_point_change_on_adsorbing_eV": 0.08, "free_energy_of_adsorption_at_10_Pa_eV": {"rev-vdW-DF2": [-1.88, -1.57, -1.25], "r²SCAN+rVV10": [-2.43, -2.12, -1.8], "optB88-vdW": [-1.83, -1.52, -1.2], "RPBE": [-0.51, -0.19, 0.12]}, "log10_rate_constant_per_s": {"rev-vdW-DF2": [-16.1, -9.9, -5.5], "r²SCAN+rVV10": [-22.0, -14.7, -9.6], "optB88-vdW": [-15.6, -9.4, -5.1], "RPBE": [-1.5, 2.2, 4.8], "range": [20.5, 16.9, 14.4], "range_without_RPBE": [6.4, 5.3, 4.5]}}, "in_rev-vdW-DF2": {"bonded": "C to 1 Si (×3)", "bonds_to_the_slab_Å": {"C1–Si(s)": [1.97], "C4–Si(s)": [1.93], "C8–Si(s)": [1.98]}, "own_bonds_Å": {"C1–C4": 1.47, "C4–C5": 1.4, "C5–C7": 1.4, "C7–C8": 1.45, "C7–O11": 1.35}, "bader_charge_e": -1.51, "bader_charges_e": {"C1": -0.57, "C4": -0.61, "C5": -0.01, "C7": 0.54, "C8": -0.55, "O11": -1.07}, "work_function_eV": {"clean": 5.01, "with_it": 4.24}, "largest_move_of_a_slab_atom_Å": 0.15, "wavenumbers_cm-1": "55 105 148 173 255 282 364 398 432 485 519 557 585 642 716 725 851 888 983 1006 1024 1047 1104 1179 1256 1320 1375 1395 1445 1506 2862 2893 2975 2984 3034 3630", "poses_and_their_eV_above_it_on_the_structures_mesh": [["C to 1 Si (×2); C to 2 Si; C to 1 Ni", -0.01], ["C to 1 Si (×3)", 0.0], ["C to 1 Si; C to 1 Ni and 1 Si; C to 1 Ni (×2)", 0.08], ["C to 1 Si (×2); C to 1 Ni and 1 Si; C to 1 Ni (×2)", 0.2]], "structure_Å": "C1 0.00 0.00 1.73; H2 0.57 0.36 2.60; H3 -0.97 0.52 1.65; C4 -0.12 -1.47 1.64; C5 0.66 -2.22 2.51; H6 1.31 -1.69 3.21; C7 0.74 -3.62 2.60; C8 -0.01 -4.55 1.78; H9 0.00 -5.58 2.16; H10 -1.06 -4.23 1.61; O11 1.65 -4.09 3.47; H12 1.67 -5.06 3.43; Si(s) 0.87 0.56 0.05; Si(s) -1.19 -1.90 0.09; Si(s) 0.85 -4.53 0.00"}, "run_times": ["a search for a fragment's poses with the learned potential PET-MAD (92 atoms): 742 s on 16 vCPUs (AMD EPYC).", "relaxations with a learned potential, and not DFT (92 atoms): 26 s on one shared H100.", "rev-vdW-DF2 relaxation of a slab, 6 runs (80 to 92 atoms): 40 to 608 s each on 16 vCPUs (AMD EPYC, Intel Xeon).", "rev-vdW-DF2 single point on a slab, with a search for lower electronic states, 4 runs (80 to 92 atoms): 25 to 616 s each on 16 vCPUs (AMD EPYC, Intel Xeon).", "r²SCAN+rVV10 single point on a slab, with a search for lower electronic states, 2 runs (80 to 92 atoms): 243 to 268 s each on 16 vCPUs (Intel Xeon).", "optB88-vdW single point on a slab, with a search for lower electronic states, 2 runs (80 to 92 atoms): 48 to 94 s each on 16 vCPUs (Intel Xeon).", "RPBE single point on a slab, with a search for lower electronic states, 2 runs (80 to 92 atoms): 28 to 80 s each on 16 vCPUs (AMD EPYC, Intel Xeon).", "rev-vdW-DF2 force constants of an adsorbate by finite differences in the DFT code, 2 runs (92 atoms): 628 to 976 s each on 16 vCPUs (AMD EPYC)."]}